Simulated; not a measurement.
{"series": "The hops that limit the travel of guests with a vacancy of Ca in fluorite-type CaF2, at the charge -1", "what_changes": "the guest", "about": "These values are gathered from the members' own records, and the series may have further members that aren't given here. A pair of members is compared in the methods that have both. The methods disagree on it if two put it in opposite orders, each by more than any stated margin, and it's otherwise too close to tell if one is within that margin. Signs are counted likewise. A percentage is null where the mean size is within the margin. Agreement between methods doesn't show that they're right.", "quantities": [{"quantity": "the migration volume, in Å³", "methods_and_checks": ["Plane-wave PAW DFT, from supercells' stresses, with each method on its own lattice. This kind missed its check against measurements. The main methods missed five measured migration volumes, all small, by 93% of their mean size on average. Only one was in a host with a gap, germanium, where r²SCAN has the right sign but over twice the size. No saddle's anisotropy was checked. A migration volume can depend on the supercell's size, mostly in oxides and Ge. In r²SCAN a larger supercell changed 13 of 77 migration volumes by over 10% and 0.5 Å³, with a median of 19% among those. Ten of them were among the 32 in oxides, and two among the five in Ge."], "members": [{"member": "Al on a site of Ca paired with a vacancy of Ca", "note": "The atom that moves most is Ca.", "r²SCAN": 5.9, "HSE06": 7.1, "PBEsol": 6.9}, {"member": "Ga on a site of Ca paired with a vacancy of Ca", "note": "The atom that moves most is Ca.", "r²SCAN": 8.0, "HSE06": 8.9, "PBEsol": 8.9}, {"member": "In on a site of Ca paired with a vacancy of Ca", "note": "The atom that moves most is In.", "r²SCAN": 18.0, "HSE06": 21.0, "PBEsol": 18.5}, {"member": "Sc on a site of Ca paired with a vacancy of Ca", "note": "The atom that moves most is Sc.", "r²SCAN": 20.3, "HSE06": 23.2, "PBEsol": 21.1}], "agreement": {"margin": 0.7, "all methods": {"on_each_member's_sign": {"agree": 4, "disagree": 0}, "on_each_pair's_order": {"agree": 6, "disagree": 0}}, "HSE06 against r²SCAN": {"on_each_member's_sign": {"agree": 4, "disagree": 0}, "on_each_pair's_order": {"agree": 6, "disagree": 0}, "mean_difference": 2.0, "mean_absolute_difference_as_percent_of_the_mean_size": 15.3, "mean_absolute_difference_in_changes_between_members_as_percent_of_their_mean_size": 15.0}, "PBEsol against r²SCAN": {"on_each_member's_sign": {"agree": 4, "disagree": 0}, "on_each_pair's_order": {"agree": 6, "disagree": 0}, "mean_difference": 0.8, "mean_absolute_difference_as_percent_of_the_mean_size": 6.1, "mean_absolute_difference_in_changes_between_members_as_percent_of_their_mean_size": 3.0}}}]}